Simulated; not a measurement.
{"formula": "Sc2AuGa3", "space_group": "P3m1", "property": "relaxed structure and formation energy", "method": {"name": "r²SCAN", "program": "our DFT code", "known_error": "On alloys and other crystals with few anions or none in our tests, it missed measured formation enthalpies by 0.05 eV per atom and volumes by 1.5% on average. Its competing phases and elements may have used any of our builds. Put on one zero, their energies agreed within 0.13 meV per atom in nine of ten, but about one magnetic run in fifty ended in another state."}, "notes": ["A learned potential took the relaxation's first steps, and DFT finished it. No distortion of lower symmetry was looked for, except any that an order of spins or orbitals brings, so the crystal may be unstable against one.", "The values with spin–orbit coupling rest on a further run, with no atom moved. All the others leave it out. In our tests on six compounds, our DFT code and VASP differed by 0.01 eV per atom on average in the coupling's effect on the formation energy.", "The hull is built from a list of measured and predicted phases of these elements, in the same method. Most of those were relaxed by a learned potential and then loosely by DFT, which in a few left the potential's cell as it was.", "In our tests the cohesive energies of 22 transition metals missed by 0.4 eV per atom on average, and a compound carries its elements' errors in proportion.", "The states at the Fermi level are averaged over about 0.1 eV.", "A label such as Sc1 counts that element's sites, in the structure's order.", "The formation energy is relative to hcp Sc (ferromagnetic in r²SCAN, unlike the real metal; the moments lower that metal by about 40 meV per Sc atom), fcc Au and α-Ga."], "structure": {"cell": {"a": 4.325, "c": 6.772}, "sites": [["Sc", "1a", 0, 0, 0], ["Sc", "1a", 0, 0, 0.4795], ["Au", "1b", "1/3", "2/3", 0.19], ["Ga", "1b", "1/3", "2/3", 0.7854], ["Ga", "1c", "2/3", "1/3", 0.2763], ["Ga", "1c", "2/3", "1/3", 0.6841]], "relaxed_in": "r²SCAN", "before_relaxation": {"source": "a guess, made by putting other elements into another crystal's structure, and relaxing or resizing it with learned potentials", "space_group": "P3m1", "cell": {"a": 4.328, "c": 6.771}, "sites": [["Sc", "1a", 0, 0, 0], ["Sc", "1a", 0, 0, 0.4853], ["Au", "1b", "1/3", "2/3", 0.1931], ["Ga", "1b", "1/3", "2/3", 0.7895], ["Ga", "1c", "2/3", "1/3", 0.2799], ["Ga", "1c", "2/3", "1/3", 0.6877]]}}, "values": {"formation_energy_eV_per_atom": -0.734, "energy_above_hull_meV_per_atom": 0, "cohesive_energy_eV_per_atom": 4.07, "band_gap_eV": 0.0, "states_at_fermi_level_per_eV_per_atom": 0.2, "unenhanced_sommerfeld_coefficient_mJ_per_K2_per_mol_of_atoms": 0.47, "density_g_per_cm3": 7.51, "volume_Å3_per_atom": 18.28, "magnetic_order": "none", "formation_energy_with_spin_orbit_eV_per_atom": -0.751, "band_gap_with_spin_orbit_eV": 0.0, "states_at_fermi_level_with_spin_orbit_per_eV_per_atom": 0.2, "dimensions_of_bonding": 3, "is_polar": true, "nearest_neighbours_Å": {"Au–Ga": 2.56, "Ga–Ga": 2.59, "Sc–Au": 2.81, "Sc–Ga": 2.85}, "neighbours": {"Sc1": "3 Au at 2.81 Å, 9 Ga (3 at 2.89, 3 at 3.12 and 3 at 3.29 Å) and 2 Sc at 3.25 and 3.52 Å", "Sc2": "9 Ga (3 at 2.85, 3 at 2.86 and 3 at 3.24 Å), 3 Au at 3.17 Å and 2 Sc at 3.25 and 3.52 Å", "Au": "4 Ga (3 at 2.56 and 1 at 2.74 Å) and 6 Sc (3 at 2.81 and 3 at 3.17 Å)", "Ga1": "3 Ga at 2.59 Å, 1 Au at 2.74 Å and 6 Sc (3 at 2.89 and 3 at 3.24 Å)", "Ga2": "3 Au at 2.56 Å, 1 Ga at 2.76 Å and 6 Sc (3 at 2.85 and 3 at 3.12 Å)", "Ga3": "4 Ga (3 at 2.59 and 1 at 2.76 Å) and 6 Sc (3 at 2.86 and 3 at 3.29 Å)"}, "lowest_mixture_of_other_formulas": [{"formula": "Sc3AuGa5", "space_group": "P-62m", "share_of_atoms": 0.75, "formation_energy_eV_per_atom": -0.69, "structure_is_by_analogy": true}, {"formula": "ScAuGa", "space_group": "Imm2", "share_of_atoms": 0.25, "formation_energy_eV_per_atom": -0.805, "structure_is_by_analogy": true}], "energy_above_that_mixture_meV_per_atom": -15}, "notes_on_the_results": {"notes": ["Another structure of this formula, one built by analogy with a form of Sc₂CuGa₃, in space group Pmm2, lies 32 meV per atom above the crystal.", "The relaxed crystal is itself among the listed phases, one built by analogy with a form of Lu₂CuGa₃.", "No lower state came from starting with parallel spins.", "It has no gap, as the valence and conduction bands overlap, by at least 0.60 eV.", "With spin–orbit coupling it has no gap, as the valence and conduction bands overlap by at least 0.59 eV. Without it there is none, as they overlap by at least 0.60 eV. The two overlaps come from different k-points, so a change in them needn't all be the coupling's."]}, "run_times": {"relaxation_and_ground_state": ["The learned potential PET-MAD, first guess at the structure, which DFT may not use (6 atoms): 19 s on 4 vCPUs (AMD EPYC).", "Our DFT code, r²SCAN single point, 5 runs (6 atoms): from 5 s (384 k-points, light settings) to 10 s (972 k-points) on 4 vCPUs (AMD EPYC), summing to 41 s.", "Our DFT code, r²SCAN relaxation (6 atoms, 450 k-points, 5 steps): 11 s on 4 vCPUs (AMD EPYC).", "Our DFT code, r²SCAN single point with band energies, 3 runs (6 atoms, 450 k-points): from 7 s (bands at 24 k-points) to 16 s (bands at 254 k-points) on 4 vCPUs (AMD EPYC), summing to 31 s.", "Our DFT code, r²SCAN single point with band energies (6 atoms, 450 k-points, bands at 824 k-points): 18 s on 16 vCPUs (AMD EPYC).", "Our DFT code, r²SCAN single point with density of states (6 atoms, 240 k-points, 1,920-point k-mesh for the density of states): 12 s on 4 vCPUs (AMD EPYC).", "Our DFT code, r²SCAN+SOC single point with density of states (6 atoms, 240 k-points, 1,920-point k-mesh for the density of states): 17 s on 16 vCPUs (AMD EPYC).", "Our DFT code, r²SCAN+SOC single point with band energies (6 atoms, 240 k-points, bands at 11 k-points): 16 s on 4 vCPUs (AMD EPYC).", "Together these used 18 vCPU-minutes."]}}